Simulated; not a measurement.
{"formula": "Eu3GaO6", "space_group": "Cmc2_1", "property": "infrared spectrum", "method": {"name": "r²SCAN, from the harmonic vibrations at Γ and the Born charges, with those charges from Berry phases, and with the electronic permittivity in HSE06", "program": "dft", "known_error": "In our tests of r²SCAN on 200 measured infrared and Raman lines of 41 crystals, half of the frequencies were within 1.6% and nine in ten within 7%, soft ones worst, but no intensity was compared with a measurement; none of those tests was on a magnet."}, "notes": ["In our tests HSE06's electronic permittivity was 5% below the measured one in MnO, but 20 and 51% above it in two compounds of Eu.", "By symmetry, the optical modes are 13A2, seen in Raman spectra alone; and 16A1 + 12B1 + 16B2, seen in both Raman and infrared spectra.", "Only a few kinds of bond are examined in naming a mode's motion, so it may also stretch others.", "The lines are at their harmonic, transverse frequencies. Stability away from Γ wasn't calculated. Intensities are areas, averaged over directions and for a mole of the formula as it's written. A relative one has the largest as 100, and is null where symmetry forbids the line. Brackets give the direction of the field that is absorbed. Only the main shares of the kinetic energy are given.", "The remaining notes are on the crystal's structure and ground state.", "r²SCAN puts Eu's filled 4f levels too high, which narrows the gap of a compound of divalent Eu or closes it, and its volume can be 5% too small. It also binds trivalent Eu too weakly, by about 0.6 eV for each Eu atom beyond its usual error, in our test against measurement.", "Beside the open 4f shell of trivalent Ce, Eu or Yb, the gap in r²SCAN usually opens at the 4f levels, and was 4 to 8 times too narrow in our tests on five oxides.", "r²SCAN can choose the wrong magnetic order, or give one to a crystal that really has none."], "caution": "Some of these results are doubtful; see the notes after them.", "structure": {"cell": {"a": 9.028, "b": 11.371, "c": 5.489}, "sites": [["Eu", "4a", 0, 0.1053, 0], ["Eu", "8b", 0.1928, 0.3939, 0.0399], ["Ga", "4a", 0, 0.308, 0.5778], ["O", "4a", 0, 0.2859, 0.247], ["O", "4a", 0, 0.4581, 0.7134], ["O", "8b", 0.1542, 0.237, 0.7517], ["O", "8b", 0.1597, 0.0156, 0.2725]], "relaxed_in": "r²SCAN", "starting_structure": "a measured one from the Crystallography Open Database"}, "values": {"infrared_active_lines": 44, "strongest_line_cm-1": 337, "its_intensity_km_per_mol": 886, "total_intensity_km_per_mol": 7181, "highest_polar_longitudinal_frequency_cm-1": 670, "lines": [{"frequency_cm-1": 72, "symmetry": "A2", "relative_intensity": null, "raman_active": true, "kinetic_energy": "Eu 82%"}, {"frequency_cm-1": 100, "symmetry": "B1 (∥ a)", "relative_intensity": 0, "raman_active": true, "kinetic_energy": "Eu 96%"}, {"frequency_cm-1": 108, "symmetry": "B1 (∥ a)", "relative_intensity": 0, "raman_active": true, "kinetic_energy": "Eu 88%"}, {"frequency_cm-1": 111, "symmetry": "B2 (∥ b)", "relative_intensity": 1, "raman_active": true, "kinetic_energy": "Eu 94%"}, {"frequency_cm-1": 115, "symmetry": "A2", "relative_intensity": null, "raman_active": true, "kinetic_energy": "Eu 96%"}, {"frequency_cm-1": 117, "symmetry": "A1 (∥ c)", "relative_intensity": 0, "raman_active": true, "kinetic_energy": "Eu 88%"}, {"frequency_cm-1": 120, "symmetry": "A1 (∥ c)", "relative_intensity": 0, "raman_active": true, "kinetic_energy": "Eu 61%, Ga 31%"}, {"frequency_cm-1": 126, "symmetry": "A1 (∥ c)", "relative_intensity": 0, "raman_active": true, "kinetic_energy": "Eu 97%"}, {"frequency_cm-1": 132, "symmetry": "A2", "relative_intensity": null, "raman_active": true, "kinetic_energy": "Eu 90%"}, {"frequency_cm-1": 134, "symmetry": "B2 (∥ b)", "relative_intensity": 0, "raman_active": true, "kinetic_energy": "Eu 94%"}, {"frequency_cm-1": 137, "symmetry": "A2", "relative_intensity": null, "raman_active": true, "kinetic_energy": "Eu 64%, Ga 22%"}, {"frequency_cm-1": 152, "symmetry": "B2 (∥ b)", "relative_intensity": 0, "raman_active": true, "kinetic_energy": "Eu 54%, Ga 33%"}, {"frequency_cm-1": 153, "symmetry": "B1 (∥ a)", "relative_intensity": 24, "raman_active": true, "kinetic_energy": "Ga 42%, Eu 38%, O 20%", "motion": "shifts GaO₄ groups"}, {"frequency_cm-1": 162, "symmetry": "A2", "relative_intensity": null, "raman_active": true, "kinetic_energy": "Eu 49%, Ga 32%, O 19%"}, {"frequency_cm-1": 176, "symmetry": "A1 (∥ c)", "relative_intensity": 16, "raman_active": true, "kinetic_energy": "O 47%, Ga 29%, Eu 24%", "motion": "shifts GaO₄ groups"}, {"frequency_cm-1": 177, "symmetry": "B2 (∥ b)", "relative_intensity": 13, "raman_active": true, "kinetic_energy": "Eu 60%, Ga 26%"}, {"frequency_cm-1": 181, "symmetry": "B2 (∥ b)", "relative_intensity": 6, "raman_active": true, "kinetic_energy": "Eu 61%, Ga 33%"}, {"frequency_cm-1": 188, "symmetry": "A1 (∥ c)", "relative_intensity": 5, "raman_active": true, "kinetic_energy": "Eu 46%, Ga 33%, O 21%"}, {"frequency_cm-1": 199, "symmetry": "B1 (∥ a)", "relative_intensity": 7, "raman_active": true, "kinetic_energy": "Eu 86%"}, {"frequency_cm-1": 215, "symmetry": "A1 (∥ c)", "relative_intensity": 0, "raman_active": true, "kinetic_energy": "Eu 86%"}, {"frequency_cm-1": 229, "symmetry": "A2", "relative_intensity": null, "raman_active": true, "kinetic_energy": "O 91%", "motion": "turns GaO₄ groups"}, {"frequency_cm-1": 229, "symmetry": "B1 (∥ a)", "relative_intensity": 5, "raman_active": true, "kinetic_energy": "O 98%", "motion": "turns GaO₄ groups"}, {"frequency_cm-1": 235, "symmetry": "B2 (∥ b)", "relative_intensity": 0, "raman_active": true, "kinetic_energy": "Eu 49%, Ga 33%, O 18%"}, {"frequency_cm-1": 238, "symmetry": "A1 (∥ c)", "relative_intensity": 0, "raman_active": true, "kinetic_energy": "O 73%, Ga 21%", "motion": "stretches Eu–O"}, {"frequency_cm-1": 264, "symmetry": "A2", "relative_intensity": null, "raman_active": true, "kinetic_energy": "O 90%", "motion": "turns GaO₄ groups"}, {"frequency_cm-1": 286, "symmetry": "A1 (∥ c)", "relative_intensity": 20, "raman_active": true, "kinetic_energy": "O 90%", "motion": "stretches Eu–O"}, {"frequency_cm-1": 289, "symmetry": "B1 (∥ a)", "relative_intensity": 72, "raman_active": true, "kinetic_energy": "O 90%", "motion": "stretches Eu–O"}, {"frequency_cm-1": 303, "symmetry": "B2 (∥ b)", "relative_intensity": 82, "raman_active": true, "kinetic_energy": "O 94%", "motion": "stretches Eu–O"}, {"frequency_cm-1": 308, "symmetry": "B1 (∥ a)", "relative_intensity": 96, "raman_active": true, "kinetic_energy": "O 88%", "motion": "stretches Eu–O"}, {"frequency_cm-1": 313, "symmetry": "B2 (∥ b)", "relative_intensity": 88, "raman_active": true, "kinetic_energy": "O 88%", "motion": "stretches Eu–O"}, {"frequency_cm-1": 318, "symmetry": "A1 (∥ c)", "relative_intensity": 34, "raman_active": true, "kinetic_energy": "O 93%", "motion": "stretches Eu–O"}, {"frequency_cm-1": 319, "symmetry": "A2", "relative_intensity": null, "raman_active": true, "kinetic_energy": "O 98%", "motion": "stretches Eu–O"}, {"frequency_cm-1": 320, "symmetry": "B1 (∥ a)", "relative_intensity": 0, "raman_active": true, "kinetic_energy": "O 99%", "motion": "turns GaO₄ groups"}, {"frequency_cm-1": 329, "symmetry": "B1 (∥ a)", "relative_intensity": 5, "raman_active": true, "kinetic_energy": "O 94%", "motion": "stretches Eu–O"}, {"frequency_cm-1": 330, "symmetry": "A2", "relative_intensity": null, "raman_active": true, "kinetic_energy": "O 97%", "motion": "stretches Eu–O"}, {"frequency_cm-1": 334, "symmetry": "B2 (∥ b)", "relative_intensity": 21, "raman_active": true, "kinetic_energy": "O 95%", "motion": "bends GaO₄ groups"}, {"frequency_cm-1": 337, "symmetry": "A1 (∥ c)", "relative_intensity": 100, "raman_active": true, "kinetic_energy": "O 88%", "motion": "bends GaO₄ groups"}, {"frequency_cm-1": 356, "symmetry": "A2", "relative_intensity": null, "raman_active": true, "kinetic_energy": "O 94%", "motion": "stretches Eu–O"}, {"frequency_cm-1": 367, "symmetry": "A1 (∥ c)", "relative_intensity": 9, "raman_active": true, "kinetic_energy": "O 90%", "motion": "bends GaO₄ groups"}, {"frequency_cm-1": 372, "symmetry": "B1 (∥ a)", "relative_intensity": 24, "raman_active": true, "kinetic_energy": "O 97%", "motion": "stretches Eu–O"}, {"frequency_cm-1": 383, "symmetry": "A1 (∥ c)", "relative_intensity": 51, "raman_active": true, "kinetic_energy": "O 92%", "motion": "stretches Eu–O"}, {"frequency_cm-1": 384, "symmetry": "B2 (∥ b)", "relative_intensity": 0, "raman_active": true, "kinetic_energy": "O 99%", "motion": "stretches Eu–O"}, {"frequency_cm-1": 390, "symmetry": "A2", "relative_intensity": null, "raman_active": true, "kinetic_energy": "O 96%", "motion": "stretches Eu–O"}, {"frequency_cm-1": 400, "symmetry": "B2 (∥ b)", "relative_intensity": 12, "raman_active": true, "kinetic_energy": "O 86%", "motion": "bends GaO₄ groups"}, {"frequency_cm-1": 444, "symmetry": "B1 (∥ a)", "relative_intensity": 0, "raman_active": true, "kinetic_energy": "O 92%", "motion": "stretches Eu–O"}, {"frequency_cm-1": 475, "symmetry": "B2 (∥ b)", "relative_intensity": 0, "raman_active": true, "kinetic_energy": "O 97%", "motion": "stretches Eu–O"}, {"frequency_cm-1": 500, "symmetry": "A1 (∥ c)", "relative_intensity": 2, "raman_active": true, "kinetic_energy": "O 98%", "motion": "stretches Eu–O"}, {"frequency_cm-1": 506, "symmetry": "A2", "relative_intensity": null, "raman_active": true, "kinetic_energy": "O 98%", "motion": "stretches Eu–O"}, {"frequency_cm-1": 534, "symmetry": "B2 (∥ b)", "relative_intensity": 0, "raman_active": true, "kinetic_energy": "O 96%", "motion": "stretches Eu–O"}, {"frequency_cm-1": 550, "symmetry": "B1 (∥ a)", "relative_intensity": 30, "raman_active": true, "kinetic_energy": "O 92%", "motion": "stretches Ga–O antisymmetrically"}, {"frequency_cm-1": 557, "symmetry": "B2 (∥ b)", "relative_intensity": 41, "raman_active": true, "kinetic_energy": "O 89%", "motion": "stretches Ga–O antisymmetrically"}, {"frequency_cm-1": 559, "symmetry": "A2", "relative_intensity": null, "raman_active": true, "kinetic_energy": "O 88%", "motion": "stretches Ga–O antisymmetrically"}, {"frequency_cm-1": 560, "symmetry": "A1 (∥ c)", "relative_intensity": 1, "raman_active": true, "kinetic_energy": "O 85%, Ga 15%", "motion": "stretches Ga–O antisymmetrically"}, {"frequency_cm-1": 610, "symmetry": "A1 (∥ c)", "relative_intensity": 40, "raman_active": true, "kinetic_energy": "O 85%", "motion": "stretches Ga–O antisymmetrically"}, {"frequency_cm-1": 617, "symmetry": "B2 (∥ b)", "relative_intensity": 0, "raman_active": true, "kinetic_energy": "O 89%", "motion": "stretches Ga–O antisymmetrically"}, {"frequency_cm-1": 633, "symmetry": "A1 (∥ c)", "relative_intensity": 0, "raman_active": true, "kinetic_energy": "O 99%", "motion": "stretches Ga–O symmetrically"}, {"frequency_cm-1": 649, "symmetry": "B2 (∥ b)", "relative_intensity": 0, "raman_active": true, "kinetic_energy": "O 97%", "motion": "stretches Ga–O symmetrically"}]}, "ground_state": {"method": "r²SCAN", "program": "dft", "energy_above_hull_meV_per_atom": 0, "magnetic_order": "ferromagnetic"}, "notes_on_the_results": {"notes": ["The second strongest line, at 308 cm⁻¹, is 96% as strong as the strongest, so a small error could make them change places.", "The Born charges, as means over directions and each element's atoms, are 3.75 for Eu, 2.69 for Ga and −2.33 for O. A line's dipole needn't follow from the mean Born charges, since their principal values run from −2.82 to −1.88 for O.", "The remaining notes are on the crystal's structure and ground state.", "Its Eu has a moment of about 6 μB, which marks it as trivalent, or nearly so. The real trivalent ion has no moment in its ground state, since its orbital moment, which is left out here, cancels its spin. r²SCAN also puts its one empty majority-spin 4f level at or just above the Fermi level, which closes any real gap or makes it far too narrow."]}, "run_times": {"this_property": ["r²SCAN finite-difference Γ-point phonons with their ground state (20 atoms, 128 k-points, spin-polarised): 21 min on 16 vCPUs (AMD EPYC).", "r²SCAN single point with Berry-phase polarisation, 35 runs (20 atoms, 175 k-points, spin-polarised): 35 s to 2.3 min each on 16 vCPUs, summing to 41 min.", "HSE06 single point (20 atoms, 32 k-points, spin-polarised): 75 s on 16 vCPUs (AMD EPYC).", "HSE06 DFPT permittivity and Born charges with their ground state (20 atoms, 32 k-points, further k-points of its own for the field's response, spin-polarised): 23 min on 32 vCPUs (Intel Xeon).", "Together these used 29 vCPU-hours."]}}